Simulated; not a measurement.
{"formula": "MgZn4(Se2O4)(Se2O5)2(SeO3)2", "space_group": "P1", "property": "orbital make-up of the electronic states", "method": {"name": "r²SCAN, with Löwdin's projections of the states", "program": "our DFT code", "known_error": "In our tests on 61 crystals, our DFT code and VASP agreed within 0.05 eV on a centre and 1 point on a share nine times in ten, but another choice of orbitals often changes a share by 10 to 60% of itself, and typically moves a centre by 0.1 eV, or by 0.3 for an early metal's d and 0.7 for a metal's p."}, "notes": ["Our DFT code projects the states on free atoms' orbitals, made orthogonal by Löwdin's method, and our own script averages over energy, so counts and shares are approximate.", "A shell's centre is the mean energy of the middle 80% of its filled states, over all its element's atoms, and its marks are the means around their 10% and 90% points. Its count includes its share of the bonds, so a formally empty shell has one too.", "What a shell has below the lowest energy that is counted, as in the 2s bands of N, O and F, is left out, so its count can be short.", "In our tests against measurement (in arXiv:1505.05245 and arXiv:2007.11150), r²SCAN put the d states of Zn and Cd 1.6 to 3.2 eV too high.", "Energies are from the valence-band top, and states are counted down to −12 eV, or −17 for Zn 3d. A shell may have gaps between its marks, so its centre is a mean and needn't be a level. Weight in a distant band can pull a mark far out, and the centre too.", "The shares of the highest filled and the lowest empty state are means over any states that are degenerate with them. Those within 0.3 eV can differ, since a flatter band nearby can outweigh that state.", "The rest of the states lies in shells that aren't named, such as most elements' outer s, or in no orbital, as between the atoms. Most metals' empty p shells aren't projected on, so their neighbours' counts and shares take in part of that weight.", "These states are calculated without spin–orbit coupling, which would split Se 4p.", "The remaining notes are on the crystal's structure and ground state.", "The gap of an oxide of Zn, Cd, In or tetravalent Sn in r²SCAN is often half the real one."], "caution": "The crystal's structure or ground state is in some doubt; see the notes after the results.", "structure": {"cell": {"a": 6.217, "b": 6.722, "c": 10.71, "alpha": 90.59, "beta": 93.72, "gamma": 91.48}, "sites": [["Mg", "1a", 0.004, 0.0026, 0.0017], ["Zn", "1a", 0.2932, 0.6881, 0.4338], ["Zn", "1a", 0.3807, 0.234, 0.9439], ["Zn", "1a", 0.8057, 0.6764, 0.3019], ["Zn", "1a", 0.8302, 0.2355, 0.8029], ["Se", "1a", 0.0418, 0.0819, 0.2634], ["Se", "1a", 0.0534, 0.5406, 0.0561], ["Se", "1a", 0.0623, 0.818, 0.7239], ["Se", "1a", 0.5078, 0.5831, 0.7247], ["Se", "1a", 0.5235, 0.312, 0.2439], ["Se", "1a", 0.5512, 0.8511, 0.0378], ["Se", "1a", 0.5434, 0.0703, 0.5515], ["Se", "1a", 0.9908, 0.3252, 0.5324], ["O", "1a", 0.0395, 0.3237, 0.9568], ["O", "1a", 0.0949, 0.8301, 0.3019], ["O", "1a", 0.0914, 0.0295, 0.8154], ["O", "1a", 0.1729, 0.8849, 0.5945], ["O", "1a", 0.2883, 0.2112, 0.3217], ["O", "1a", 0.2946, 0.6877, 0.8076], ["O", "1a", 0.3185, 0.9837, 0.0443], ["O", "1a", 0.3806, 0.4994, 0.5932], ["O", "1a", 0.4268, 0.3819, 0.1033], ["O", "1a", 0.5172, 0.5352, 0.3218], ["O", "1a", 0.5342, 0.3705, 0.8146], ["O", "1a", 0.5628, 0.8621, 0.4655], ["O", "1a", 0.6691, 0.8868, 0.1834], ["O", "1a", 0.6819, 0.0457, 0.9627], ["O", "1a", 0.6993, 0.0186, 0.6813], ["O", "1a", 0.7294, 0.2303, 0.4708], ["O", "1a", 0.889, 0.4687, 0.1676], ["O", "1a", 0.9095, 0.7088, 0.971], ["O", "1a", 0.9152, 0.4193, 0.6689], ["O", "1a", 0.9976, 0.5299, 0.442]], "relaxed_in": "r²SCAN", "starting_structure": "a calculated one from the Materials Project"}, "values": {"filled_shells": {"Zn 3d": {"electrons_per_atom": 9.9, "centre_eV": -5.78, "lower_mark_eV": -7.0, "upper_mark_eV": -4.0}, "Se 4p": {"electrons_per_atom": 2.2, "centre_eV": -5.73, "lower_mark_eV": -8.0, "upper_mark_eV": -1.5}, "O 2p": {"electrons_per_atom": 4.8, "centre_eV": -4.11, "lower_mark_eV": -7.5, "upper_mark_eV": -2.0}}, "shares_within_0.3_eV_of_the_valence_band_top_percent": {"Se 4p": 56, "O 2p": 37, "Zn 3d": 1, "the rest": 6}, "shares_within_0.3_eV_of_the_conduction_band_bottom_percent": {"Se 4p": 59, "O 2p": 23, "the rest": 18}, "shares_of_the_highest_filled_state_percent": {"Se 4p": 56, "O 2p": 38, "the rest": 6}, "shares_of_the_lowest_empty_state_percent": {"Se 4p": 60, "O 2p": 24, "Zn 3d": 1, "the rest": 16}}, "ground_state": {"method": "r²SCAN", "program": "our DFT code", "energy_above_hull_meV_per_atom": 96, "magnetic_order": "none"}, "notes_on_the_results": {"notes": ["The remaining notes are on the crystal's structure and ground state.", "Learned potentials relaxed some other structures of this formula and put them higher, and DFT didn't calculate them, so one may still be lower."]}, "run_times": {"this_property": ["Our DFT code, r²SCAN single point with density of states (33 atoms, 48 k-points, 486-point k-mesh for the density of states): 3.1 min on 16 vCPUs (AMD EPYC)."]}}